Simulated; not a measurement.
{"formula": "BaPt2S3", "space_group": "P4_12_12", "property": "surface energy and band edges", "of": {"face": "(1 0 1)", "terminations": ["half a plane of Ba, with 2 S at 0.41 Å beneath it as cut", "half a plane of Ba, with S at 0.57 Å beneath it as cut"]}, "method": {"name": "r²SCAN on a slab", "program": "dft"}, "notes": ["The cut leaves half of one plane on each side, and a face that ends in a whole plane can have very different values.", "The cut breaks 7.3 Ba–S (3.19 to 3.52 Å) and 4.2 Pt–S (2.30 to 2.35 Å) bonds per nm², for the two new faces together.", "The slab's two sides differ, so its energy and stress are their means, and any pair of numbers is in the order of the terminations.", "The slab is bare and stoichiometric. A learned potential (PET-OMat) chose its cut.", "The values leave out spin–orbit coupling.", "The remaining notes are on the crystal's structure and ground state.", "The gap in r²SCAN is typically 20 to 30% too narrow, by our tests."], "caution": "Some of these results are doubtful; see the notes after them.", "values": {"mean_surface_energy_J_per_m2": null, "ionisation_energy_eV": null, "electron_affinity_eV": null}, "structure": {"cell": {"a": 6.815, "c": 12.387}, "sites": [["Ba", "4a", 0.1768, 0.1768, 0], ["Pt", "8b", 0.0062, 0.25, 0.3749], ["S", "4a", 0.7444, 0.7444, 0], ["S", "8b", 0.165, 0.256, 0.7461]], "relaxed_in": "r²SCAN", "starting_structure": "a measured one from the Crystallography Open Database", "slab": {"atoms": 144, "thickness_A": 17.9, "surface_cell": {"a": 13.63, "b": 14.14, "gamma": 90.0}}}, "ground_state": {"method": "r²SCAN", "program": "dft", "energy_above_hull_meV_per_atom": 0, "magnetic_order": "none"}, "notes_on_the_results": {"notes": ["As cut, the slab has an electric field inside, from a polar cut or from charge that passes between its sides, and it wasn't relaxed. Another termination of this face needn't have one. Such a field tilts a slab's levels, and makes its energy depend on its thickness. So its figures are unreliable, and none is given as a value."], "on_the_method": {"known_error": "None applies, since it gives no value."}}, "run_times": {"this_property": ["The learned potential PET-OMat, first guess at the structure, which DFT may not use (24 atoms): 9 s on 4 vCPUs (AMD EPYC).", "The learned potential PET-OMat, screening and relaxations of candidate slabs, 3 runs (at most 128 atoms): from 68 s (1 face) to 8.0 min (12 faces) on 16 vCPUs (Intel Xeon), summing to 11 min.", "r²SCAN single point, 27 runs: from 17 s (24 atoms, 9 k-points, cell with vacuum) to 9.3 min (144 atoms, 16 k-points, cell with vacuum) on 16 vCPUs (AMD EPYC), summing to 47 min.", "r²SCAN single point, 3 runs (24 atoms): from 31 s (75 k-points) to 36 s (30 k-points) on 4 vCPUs (AMD EPYC), summing to 1.7 min.", "r²SCAN relaxation in a fixed cell, 13 runs (cell with vacuum): from 49 s (24 atoms, 9 k-points, 11 steps) to 4.2 min (72 atoms, 18 k-points, 8 steps) on 16 vCPUs, summing to 24 min.", "r²SCAN single point with band energies, 4 runs (cell with vacuum): from 3.5 min (48 atoms, 64 k-points, bands at 20 k-points) to 4.9 min (72 atoms, 40 k-points, bands at 14 k-points) on 16 vCPUs (AMD EPYC), summing to 16 min.", "r²SCAN single point with band energies, 2 runs (24 atoms, bands at 1 k-point): 18 s (18 k-points) and 21 s (32 k-points) on 4 vCPUs (AMD EPYC).", "HSE06 single point with band energies (24 atoms, 32 k-points, bands at 3 k-points): 64 s on 32 vCPUs (AMD EPYC).", "HSE06 single point, 4 runs (cell with vacuum): from 60 s (24 atoms, 9 k-points) to 4.2 min (48 atoms, 6 k-points) on 16 vCPUs (AMD EPYC), summing to 12 min.", "Together these used 30 vCPU-hours.", "These runs were for 8 cuts of its faces together."]}}